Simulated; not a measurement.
{"formula": "Ti3Mn3GeSi2", "space_group": "P-62m", "property": "orbital make-up of the electronic states", "method": {"name": "r²SCAN, with Löwdin's projections of the states", "program": "our DFT code", "known_error": "In our tests on 61 crystals, our DFT code and VASP agreed within 0.05 eV on a centre and 1 point on a share nine times in ten, but another choice of orbitals often changes a share by 10 to 60% of itself, and typically moves a centre by 0.1 eV, or by 0.3 for an early metal's d and 0.7 for a metal's p."}, "notes": ["Our DFT code projects the states on free atoms' orbitals, made orthogonal by Löwdin's method, and our own script averages over energy, so counts and shares are approximate.", "A shell's centre is the mean energy of the middle 80% of its filled states, over all its element's atoms, and its marks are the means around their 10% and 90% points. Its count includes its share of the bonds, so a formally empty shell has one too.", "Energies are from the Fermi level, and states are counted down to −12 eV, or −17 for Ti 3d, Ge 4s, Ge 4p and Si 3p. A shell may have gaps between its marks, so its centre is a mean and needn't be a level. Weight in a distant band can pull a mark far out, and the centre too.", "Densities of states are of both spins, and are converged to about 5%, except beside narrow peaks and in dips. Those at the Fermi level are averaged over about 0.1 eV, so beside a steep edge they take in its tail.", "The rest of the states lies in shells that aren't named, such as most elements' outer s, or in no orbital, as between the atoms. Most metals' empty p shells aren't projected on, so their neighbours' counts and shares take in part of that weight.", "The remaining notes are on the crystal's structure and ground state.", "r²SCAN can give a metal moments that are too large, or that the real one lacks, and can choose the wrong order.", "r²SCAN's large moments on Mn made several metals' volumes over 5% too large in our tests."], "structure": {"cell": {"a": 6.541, "c": 3.567}, "sites": [["Ti", "3f", 0.416, 0, 0], ["Mn", "3g", 0.7417, 0, 0.5], ["Ge", "1a", 0, 0, 0], ["Si", "2d", "1/3", "2/3", 0.5]], "relaxed_in": "r²SCAN", "starting_structure": "a calculated one from the Open Quantum Materials Database"}, "values": {"filled_shells": {"Ti 3d": {"electrons_per_atom": 3.0, "centre_eV": -1.79, "lower_mark_eV": -4.9, "upper_mark_eV": -0.5}, "Mn 3d": {"electrons_per_atom": 5.7, "centre_eV": -2.73, "lower_mark_eV": -4.4, "upper_mark_eV": -0.9}, "Ge 4s": {"electrons_per_atom": 1.4, "centre_eV": -9.72, "lower_mark_eV": -10.9, "upper_mark_eV": -5.4}, "Ge 4p": {"electrons_per_atom": 3.4, "centre_eV": -3.69, "lower_mark_eV": -5.6, "upper_mark_eV": -1.2}, "Si 3p": {"electrons_per_atom": 3.3, "centre_eV": -3.28, "lower_mark_eV": -5.3, "upper_mark_eV": -1.2}}, "states_at_the_fermi_level_per_eV_per_atom": 0.41, "mean_states_per_eV_per_atom_in_ranges_from_the_fermi_level": {"−1.5 to 0 eV": 0.78, "−0.3 to 0 eV": 0.44, "0 to 0.3 eV": 0.39, "0 to 1.5 eV": 0.76}, "shares_at_the_fermi_level_percent": {"Ti 3d": 47, "Mn 3d": 30, "Ge 4p": 9, "Si 3p": 8, "the rest": 5}, "states_at_the_fermi_level_per_eV_per_atom_of_its_element": {"Ti 3d": 0.58, "Mn 3d": 0.37, "Ge 4s": 0.017, "Ge 4p": 0.32, "Si 3p": 0.15}}, "ground_state": {"method": "r²SCAN", "program": "our DFT code", "energy_above_hull_meV_per_atom": 26, "magnetic_order": "ferrimagnetic"}, "notes_on_the_results": {"notes": ["Within 1.5 eV of the Fermi level the density of states, per eV and atom and averaged over about 0.1 eV, is highest (1.29) at −1.25 eV. It stays above half of that from −1.48 to −0.53 eV. Within 1.5 eV of the Fermi level it is lowest (0.33) at +0.35 eV."]}, "run_times": {"this_property": ["Our DFT code, r²SCAN single point with density of states (9 atoms, 490 k-points, 2,592-point k-mesh for the density of states, spin-polarised): 48 s on 16 vCPUs (AMD EPYC)."]}}